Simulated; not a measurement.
{"formula": "LiSrLa3MnO8", "space_group": "Amm2", "property": "band gap", "method": {"name": "HSE06, without phonons or spin–orbit coupling", "program": "dft", "known_error": "In our tests on 44 magnetic insulators of 3d metals, HSE06 missed the measured gap, mostly an edge of absorption, by 0.7 eV on average, and was usually too wide."}, "notes": ["Whether the gap is direct is judged in the zone of the magnetic cell, which is twice as large as the crystal's primitive cell and folds its bands.", "Excitations within a partly filled d shell can absorb light far below this gap.", "The remaining notes are on the crystal's structure and ground state.", "r²SCAN+U can choose the wrong magnetic order, or give one to a crystal that really has none."], "values": {"band_gap_eV": 3.61, "gap_type": "direct", "least_direct_gap_eV": 3.61, "sizes_of_the_largest_moments_within_atomic_spheres_μB": {"Mn": 2.54}}, "measured": ["Measured on La3SrLiMnO8 (alloy, I4/mmm): ordered moment 2.3 μB (for Mn, 2 K, neutron powder diffraction)."], "structure": {"cell": {"a": 5.389, "b": 5.373, "c": 12.629}, "sites": [["Li", "2a", 0, 0, 0], ["Sr", "2b", 0.5, 0, 0.1306], ["La", "2a", 0, 0, 0.3502], ["La", "2a", 0, 0, 0.6263], ["La", "2b", 0.5, 0, 0.8563], ["Mn", "2b", 0.5, 0, 0.4903], ["O", "2a", 0, 0, 0.1697], ["O", "2a", 0, 0, 0.8071], ["O", "2b", 0.5, 0, 0.3326], ["O", "2b", 0.5, 0, 0.6507], ["O", "8f", 0.257, 0.2443, 0.4868]], "relaxed_in": "r²SCAN+U (U = 1.7 eV on Mn)", "starting_structure": "a calculated one from the Materials Project"}, "ground_state": {"method": "r²SCAN+U", "program": "dft", "energy_above_hull_meV_per_atom": 5, "band_gap_eV": 2.44, "magnetic_order": "antiferromagnetic"}, "notes_on_the_results": {"notes": ["The remaining notes are on the crystal's structure and ground state.", "The crystal lies 5 meV per atom above another structure of this formula, one from the Materials Project in space group Cmcm."]}, "run_times": {"this_property": ["HSE06 single point with band energies (28 atoms, 18 k-points, bands at 4 k-points, spin-polarised): 4.1 min on 16 vCPUs (AMD EPYC)."]}}